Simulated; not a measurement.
{"material": "amorphous Sb₂₉Ge₂₆Te₂₄Se₂₁", "family": "infrared chalcogenide glasses", "design": {"base": "Se", "second": "Sb", "second_percent": 29, "third": "Te", "third_percent": 24, "fourth": "Ge", "fourth_percent": 26}, "nominal_atomic_percent": {"Ge": 26.0, "Sb": 29.0, "Se": 21.0, "Te": 24.0}, "method": "One cell of this glass, which learned potentials quenched from the melt and DFT then relaxed. One cell's values scatter about the glass's. The melts were cooled under a load, which was chosen to bring six trial glasses near their measured densities. So fast a quench leaves more disorder than a real glass has, and the composition may really crystallise or unmix. VASP then calculated the cells in r²SCAN+rVV10 at one k-point, without spin. A cell counts as relaxed if no force is over 0.15 eV/Å. A learned potential proposes how the ions follow a strain or a field, and directions in which it slides are pinned. That can leave one cell's modulus a fifth too high. The moduli are Voigt's averages, an upper bound. Neighbours are counted within 0.4 Å of the sum of their covalent radii but not across four-membered rings, and their means are over the atoms. The mean bond length averages each kind of bond's median. The formation energy is from the elements' crystals and molecules, whose runs had their own cutoff and k-meshes, with no correction. The electrons' responses are plain r²SCAN's. The spectrum is of independent electrons on a finer mesh, with the empty bands raised by HSE06's shift. Tauc's line is fitted where α is 100,000 to 400,000 per cm. The index is at 1550 nm, from that spectrum alone. The index leaves out the defects' absorption, below the Tauc gap or under 0.25 eV in r²SCAN. A nearly gapless cell's index can be a fifth from the others'.", "check_against_measurements": {"summary": "Against measurements on chalcogenide films and glasses, this method's mean error, and its root-mean-square error in a change, were: density 3% low and 4% (32 cases, and 1 with no value); Young's modulus 14% low and 20% (32 cases); index 7% high and 11% (18 cases); dielectric constant κ 4% high and 24% (8 cases, and 2 with no value); Tauc gap 22% low and 29% (27 cases). Over amorphous materials of all sorts, they were 1% high and 2% for 50 bond lengths, and 1% high and 13% for 53 coordination numbers. Between like materials the Tauc gap did no better than predicting no change. There were too few cases to judge dielectric constant κ. No formation energy or thermal conductivity was compared.", "properties": {"density": {"bar": "met", "least_change_taken_as_resolved": "10%"}, "Young's modulus": {"bar": "missed, with an error in a change of 20%, against a bar of 13% and 44% for predicting no change", "least_change_taken_as_resolved": "22%"}, "refractive index": {"bar": "missed, with an error in a change of 11%, against a bar of 3.5% and 22% for predicting no change", "least_change_taken_as_resolved": "13%"}, "mean bond length": {"bar": "missed, with an error in a change of 2.7% among films, against a bar of 2% and 22% for predicting no change", "least_change_taken_as_resolved": "4%"}, "mean coordination number": {"bar": "missed, with an error in a change of 13% (15% among films), against a bar of 10% and 69% for predicting no change", "least_change_taken_as_resolved": "17%"}}, "failed": {"Tauc gap, between like materials": "an error in a change of 29%, against a bar of 9% and 24% for predicting no change"}}, "atoms_in_the_cell": {"Ge": 27, "Sb": 30, "Se": 22, "Te": 25}, "density_g_per_cm3": 5.511, "youngs_modulus_gpa": 26.367, "mean_coordination": 2.904, "mean_bond_length_angstrom": 2.695, "formation_energy_ev_per_atom": -0.009, "refractive_index": 4.913, "tauc_gap_ev": 0.336, "bulk_modulus_gpa": 23.629, "shear_modulus_gpa": 10.033, "hse06_gap_between_levels_at_gamma_ev": 0.513, "failures": ["It gave no response to a field. Its gap in r²SCAN is under 0.25 eV, which is too narrow for a finite field."], "structure_from_the_learned_potential": {"cubic_cell_side_angstrom": 14.611, "positions_angstrom": {"Ge": [[2.506, 7.262, 2.473], [6.081, 7.335, 11.534], [10.19, 13.987, 9.079], [14.261, 6.817, 7.813], [10.127, 12.375, 10.937], [13.488, 5.373, 2.559], [4.109, 14.41, 3.497], [10.898, 3.696, 9.091], [11.47, 5.609, 14.048], [7.649, 8.759, 7.836], [8.527, 6.452, 8.273], [5.585, 2.642, 11.701], [1.605, 10.634, 11.562], [10.875, 6.283, 9.137], [9.681, 10.04, 10.107], [1.484, 7.786, 6.452], [0.429, 1.906, 1.421], [14.174, 4.361, 7.411], [7.162, 5.577, 10.137], [14.168, 3.507, 13.32], [1.941, 9.225, 0.925], [0.983, 3.492, 5.561], [9.965, 11.624, 3.826], [10.169, 4.083, 2.481], [12.853, 2.301, 9.995], [3.725, 13.259, 11.994], [3.369, 10.64, 9.719]], "Sb": [[7.579, 0.555, 2.636], [13.202, 9.952, 5.228], [1.955, 4.35, 11.703], [3.895, 3.743, 0.824], [6.142, 9.289, 2.746], [8.225, 12.99, 12.732], [8.896, 6.295, 13.711], [9.535, 0.889, 13.248], [0.832, 10.973, 3.744], [8.818, 13.351, 6.87], [0.935, 14.027, 6.532], [5.29, 14.327, 14.226], [6.691, 14.467, 10.751], [5.732, 12.865, 2.057], [5.406, 10.105, 6.953], [2.7, 5.739, 9.265], [5.198, 9.096, 13.857], [13.024, 8.709, 12.56], [4.608, 6.197, 6.131], [12.543, 12.61, 12.035], [10.565, 7.821, 11.323], [2.788, 1.249, 14.311], [10.946, 0.526, 1.224], [6.983, 5.566, 4.506], [4.82, 14.43, 7.85], [7.177, 1.905, 0.053], [10.066, 7.773, 2.219], [14.312, 13.642, 3.913], [6.73, 12.464, 8.635], [8.774, 1.562, 9.638]], "Se": [[3.928, 10.669, 1.105], [7.29, 9.34, 10.225], [12.053, 7.601, 7.519], [9.642, 10.128, 7.672], [0.459, 7.054, 10.032], [11.491, 9.841, 2.899], [1.592, 12.528, 13.012], [8.023, 7.982, 4.309], [0.426, 2.998, 9.177], [2.299, 1.622, 6.144], [4.967, 11.191, 11.631], [8.414, 4.837, 6.547], [13.399, 1.513, 12.169], [8.236, 4.911, 1.37], [9.732, 12.896, 1.638], [11.115, 5.879, 3.825], [0.058, 10.578, 1.254], [12.493, 7.384, 0.618], [12.785, 5.196, 12.138], [2.01, 14.577, 2.35], [4.29, 7.717, 9.886], [11.906, 3.626, 0.786]], "Te": [[9.62, 2.218, 4.159], [5.503, 3.779, 9.225], [11.97, 12.692, 5.397], [11.873, 3.492, 6.648], [3.015, 1.732, 11.401], [13.812, 2.776, 3.773], [7.768, 9.95, 0.19], [11.565, 10.721, 13.905], [3.486, 12.927, 5.669], [0.09, 7.436, 4.134], [5.439, 1.982, 3.894], [1.923, 8.427, 13.028], [4.023, 8.612, 4.763], [4.53, 4.972, 12.926], [13.563, 14.293, 0.63], [0.904, 10.305, 7.124], [7.816, 1.397, 6.968], [12.72, 14.539, 8.803], [1.463, 5.295, 0.884], [8.681, 4.207, 11.797], [2.997, 4.703, 4.357], [6.656, 11.579, 4.903], [2.65, 13.313, 9.394], [13.738, 10.586, 10.388], [5.236, 6.925, 1.303]]}}, "structure_relaxed_by_dft": {"cubic_cell_side_angstrom": 14.699, "positions_angstrom": {"Ge": [[2.582, 7.285, 2.494], [6.097, 7.452, 11.562], [10.221, 14.004, 9.148], [14.395, 6.796, 7.825], [10.198, 12.441, 11.05], [13.555, 5.509, 2.556], [4.193, 14.235, 3.551], [10.934, 3.679, 8.867], [11.498, 5.575, 14.072], [7.7, 8.779, 7.912], [8.549, 6.467, 8.342], [5.57, 2.551, 11.856], [1.552, 10.655, 11.595], [10.943, 6.262, 9.099], [9.698, 10.077, 10.275], [1.438, 7.969, 6.496], [0.11, 2.167, 0.703], [14.384, 4.345, 7.332], [7.2, 5.594, 10.245], [14.317, 3.371, 13.004], [1.998, 9.347, 0.933], [1.09, 3.535, 5.447], [9.995, 11.666, 3.617], [10.181, 4.203, 2.467], [12.869, 2.315, 9.788], [3.613, 13.438, 12.109], [3.405, 10.782, 9.835]], "Sb": [[7.852, 0.534, 2.94], [13.183, 10.087, 5.203], [2.17, 4.59, 12.294], [3.963, 3.681, 1.119], [6.326, 9.307, 2.919], [8.294, 13.155, 12.843], [8.975, 6.353, 13.609], [9.595, 0.982, 13.439], [0.747, 11.153, 3.722], [8.815, 13.273, 6.989], [0.935, 14.197, 6.443], [5.399, 14.482, 14.388], [6.697, 14.599, 10.85], [5.804, 12.837, 1.939], [5.453, 10.191, 7.121], [2.686, 5.629, 9.569], [5.322, 9.168, 13.953], [13.079, 8.726, 12.585], [4.653, 6.395, 6.256], [12.654, 12.656, 12.104], [10.657, 7.801, 11.311], [2.749, 1.195, 0.092], [11.061, 0.406, 1.198], [6.982, 5.685, 4.59], [4.734, 14.431, 7.82], [7.32, 1.845, 0.398], [10.161, 7.808, 2.231], [14.317, 13.843, 3.833], [6.648, 12.521, 8.757], [8.814, 1.537, 9.671]], "Se": [[4.119, 10.756, 1.432], [7.276, 9.412, 10.302], [12.177, 7.602, 7.535], [9.713, 10.192, 7.838], [0.455, 7.047, 10.074], [11.631, 9.912, 2.817], [1.473, 12.563, 13.02], [8.145, 8.015, 4.537], [0.433, 2.946, 9.124], [2.403, 1.661, 6.069], [4.913, 11.336, 11.797], [8.4, 4.85, 6.599], [13.063, 1.562, 12.053], [8.301, 5.15, 1.366], [9.839, 12.839, 1.39], [11.254, 5.923, 3.856], [0.098, 10.69, 1.227], [12.377, 7.458, 0.544], [12.956, 5.312, 12.24], [2.152, 0.147, 2.563], [4.24, 7.742, 9.953], [11.87, 3.634, 0.786]], "Te": [[9.566, 2.431, 4.26], [5.518, 3.772, 9.414], [11.91, 12.869, 5.23], [12.085, 3.491, 6.508], [2.882, 1.918, 11.743], [14.09, 2.878, 3.539], [7.932, 9.756, 0.059], [11.642, 10.737, 13.939], [3.387, 12.837, 5.722], [0.083, 7.585, 4.15], [5.509, 1.713, 4.068], [1.884, 8.505, 13.143], [4.054, 8.725, 4.78], [5.022, 4.843, 13.423], [13.67, 14.403, 0.386], [0.736, 10.458, 7.197], [7.878, 1.281, 7.019], [12.736, 14.563, 8.709], [1.579, 5.284, 0.834], [8.722, 4.158, 11.839], [3.166, 4.815, 4.391], [6.725, 11.529, 5.012], [2.601, 13.49, 9.494], [13.762, 10.619, 10.414], [5.261, 6.998, 1.376]]}}, "run_times": ["melt and quench on a learned NEP in LAMMPS, and an anneal on PET-MAD-S 1.6, 6 runs (96 to 104 atoms): 1,191 to 1,298 s each on 4 vCPUs (AMD EPYC).", "r²SCAN+rVV10 relaxation in VASP, 6 runs (96 to 104 atoms): 728 to 2,302 s each on 16 vCPUs (AMD EPYC, Intel Xeon).", "r²SCAN response to a field in VASP, 3 runs (96 to 104 atoms): 2,495 to 3,236 s each on 16 vCPUs (AMD EPYC).", "r²SCAN+rVV10 force constants in VASP, 3 runs (96 to 104 atoms): 462 to 716 s each on 16 vCPUs (AMD EPYC, Intel Xeon).", "r²SCAN+rVV10 elastic constants in VASP, 6 runs (96 to 104 atoms): 684 to 1,491 s each on 16 vCPUs (AMD EPYC, Intel Xeon).", "HSE06 levels in VASP, 4 runs (96 to 104 atoms): 179 to 199 s each on 16 vCPUs (AMD EPYC).", "r²SCAN optical spectrum in VASP, 4 runs (96 to 104 atoms): 430 to 673 s each on 16 vCPUs (AMD EPYC, Intel Xeon).", "r²SCAN response to a field in VASP, with no result: 79 s on 16 vCPUs (AMD EPYC)."]}